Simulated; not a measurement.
{"series": "abstraction by a radical, as the reaction changes (crystal: 4H-SiC; face: (000-1); cover of the other sites: H; at a surface C atom)", "what_changes": "the reaction", "about": "These values are gathered from the members' own records, and the series may have further members that aren't given here. A pair of members is compared in the methods that have both. The methods disagree on it if two put it in opposite orders, each by more than any stated margin, and it's otherwise too close to tell if one is within that margin. Signs are counted likewise. A percentage is null where the mean size is within the margin. Agreement between methods doesn't show that they're right.", "quantities": [{"quantity": "the barrier from the lowest earlier minimum on the surface to the saddle, in eV", "methods_and_checks": ["Plane-wave PAW DFT on slabs in VASP 6.6.1, with no zero-point terms. A learned potential proposed the structures, r²SCAN+rVV10 converged them, and any other method is a single point on those. This sort of step missed our check against measurements. Against 3 measured activation energies for an H atom to take hydrogen from silicon or diamond, with zero-point terms added and the lowest of our mechanisms for each, r²SCAN+rVV10 was off by 0.15 eV on average (131% of their mean size), and too low in each. Most of that error is diamond's, as silicon has almost no barrier. These checks, and any counts of repeated searches, are from calculations in our DFT code, another code. On our DFT code's structures for 81 cases, VASP's barriers and energies differed from that code's by a mean 0.016 eV in r²SCAN+rVV10 (1.4% of their mean size), by 0.009 eV or less in HSE06-D3(BJ) and RPBE (under 1%), and by 0.031 eV in rev-vdW-DF2 (3%). In the 38 quickest of 64 cases that were repeated whole, r²SCAN+rVV10's values differed by a median 0.013 eV (1%). But three of those searches ended with another path or site, and had values up to fourfold, or 1.5 eV, apart. RPBE has no dispersion term, so can put a state that dispersion binds, as it does a large adsorbed molecule, far too high. The methods' agreement is therefore also counted without it. A value “on a cluster” is a hybrid's on the slab, corrected to the named method on a cluster that is cut from it, and so isn't independent of that hybrid's."], "members": [{"member": "Cl(g) + H* → HCl(g)", "note": "The path rises with no saddle."}, {"member": "NH₂(g) + H* → NH₃(g)", "r²SCAN+rVV10": 0.08, "CCSD(T) on a cluster": 0.3, "HSE06-D3(BJ)": 0.15, "rev-vdW-DF2": -0.05, "RPBE": 0.07, "ωB97M-V on a cluster": 0.3}, {"member": "SiH₃(g) + H* → SiH₄(g)", "r²SCAN+rVV10": 0.53, "CCSD(T) on a cluster": 0.67, "HSE06-D3(BJ)": 0.57, "rev-vdW-DF2": 0.48, "RPBE": 0.6, "ωB97M-V on a cluster": 0.66}], "agreement": {"margin": 0.03, "all methods but CCSD(T) on a cluster and RPBE and ωB97M-V on a cluster": {"on_each_member's_sign": {"agree": 1, "disagree": 1}, "on_each_pair's_order": {"agree": 1, "disagree": 0}}, "all methods": {"on_each_member's_sign": {"agree": 1, "disagree": 1}, "on_each_pair's_order": {"agree": 1, "disagree": 0}}, "HSE06-D3(BJ) against r²SCAN+rVV10": {"on_each_member's_sign": {"agree": 2, "disagree": 0}, "on_each_pair's_order": {"agree": 1, "disagree": 0}, "mean_difference": 0.055, "mean_absolute_difference_as_percent_of_the_mean_size": 18.0, "mean_absolute_difference_in_changes_between_members_as_percent_of_their_mean_size": 6.7}, "rev-vdW-DF2 against r²SCAN+rVV10": {"on_each_member's_sign": {"agree": 1, "disagree": 1}, "on_each_pair's_order": {"agree": 1, "disagree": 0}, "mean_difference": -0.09, "mean_absolute_difference_as_percent_of_the_mean_size": 29.5, "mean_absolute_difference_in_changes_between_members_as_percent_of_their_mean_size": 17.8}, "CCSD(T) on a cluster against r²SCAN+rVV10": {"on_each_member's_sign": {"agree": 2, "disagree": 0}, "on_each_pair's_order": {"agree": 1, "disagree": 0}, "mean_difference": 0.18, "mean_absolute_difference_as_percent_of_the_mean_size": 59.0, "mean_absolute_difference_in_changes_between_members_as_percent_of_their_mean_size": 17.8}, "RPBE against r²SCAN+rVV10": {"on_each_member's_sign": {"agree": 2, "disagree": 0}, "on_each_pair's_order": {"agree": 1, "disagree": 0}, "mean_difference": 0.03, "mean_absolute_difference_as_percent_of_the_mean_size": 13.1, "mean_absolute_difference_in_changes_between_members_as_percent_of_their_mean_size": 17.8}, "ωB97M-V on a cluster against r²SCAN+rVV10": {"on_each_member's_sign": {"agree": 2, "disagree": 0}, "on_each_pair's_order": {"agree": 1, "disagree": 0}, "mean_difference": 0.175, "mean_absolute_difference_as_percent_of_the_mean_size": 57.4, "mean_absolute_difference_in_changes_between_members_as_percent_of_their_mean_size": 20.0}}}, {"quantity": "the largest rise on the whole way from the reactants to the products, any desorption included, in eV", "methods_and_checks": ["Plane-wave PAW DFT on slabs in VASP 6.6.1, with no zero-point terms. A learned potential proposed the structures, r²SCAN+rVV10 converged them, and any other method is a single point on those. This sort of step missed our check against measurements. Against 3 measured activation energies for an H atom to take hydrogen from silicon or diamond, with zero-point terms added and the lowest of our mechanisms for each, r²SCAN+rVV10 was off by 0.15 eV on average (131% of their mean size), and too low in each. Most of that error is diamond's, as silicon has almost no barrier. These checks, and any counts of repeated searches, are from calculations in our DFT code, another code. On our DFT code's structures for 81 cases, VASP's barriers and energies differed from that code's by a mean 0.016 eV in r²SCAN+rVV10 (1.4% of their mean size), by 0.009 eV or less in HSE06-D3(BJ) and RPBE (under 1%), and by 0.031 eV in rev-vdW-DF2 (3%). In the 38 quickest of 64 cases that were repeated whole, r²SCAN+rVV10's values differed by a median 0.013 eV (1%). But three of those searches ended with another path or site, and had values up to fourfold, or 1.5 eV, apart. RPBE has no dispersion term, so can put a state that dispersion binds, as it does a large adsorbed molecule, far too high. The methods' agreement is therefore also counted without it. A value “on a cluster” is a hybrid's on the slab, corrected to the named method on a cluster that is cut from it, and so isn't independent of that hybrid's."], "members": [{"member": "Cl(g) + H* → HCl(g)", "note": "No saddle was found. Its own record lists a doubt.", "r²SCAN+rVV10": 0.86, "HSE06-D3(BJ)": 0.59, "rev-vdW-DF2": 1.08, "RPBE": 0.71}, {"member": "NH₂(g) + H* → NH₃(g)", "r²SCAN+rVV10": 0.22, "CCSD(T) on a cluster": 0.3, "HSE06-D3(BJ)": 0.24, "rev-vdW-DF2": 0.23, "RPBE": 0.1, "ωB97M-V on a cluster": 0.3}, {"member": "SiH₃(g) + H* → SiH₄(g)", "r²SCAN+rVV10": 0.57, "CCSD(T) on a cluster": 0.67, "HSE06-D3(BJ)": 0.74, "rev-vdW-DF2": 0.61, "RPBE": 0.65, "ωB97M-V on a cluster": 0.66}], "agreement": {"margin": 0.03, "all methods but RPBE and CCSD(T) on a cluster and ωB97M-V on a cluster": {"on_each_member's_sign": {"agree": 3, "disagree": 0}, "on_each_pair's_order": {"agree": 2, "disagree": 1}}, "all methods": {"on_each_member's_sign": {"agree": 3, "disagree": 0}, "on_each_pair's_order": {"agree": 2, "disagree": 1}}, "HSE06-D3(BJ) against r²SCAN+rVV10": {"on_each_member's_sign": {"agree": 3, "disagree": 0}, "on_each_pair's_order": {"agree": 2, "disagree": 1}, "mean_difference": -0.0267, "mean_absolute_difference_as_percent_of_the_mean_size": 27.9, "mean_absolute_difference_in_changes_between_members_as_percent_of_their_mean_size": 68.8}, "rev-vdW-DF2 against r²SCAN+rVV10": {"on_each_member's_sign": {"agree": 3, "disagree": 0}, "on_each_pair's_order": {"agree": 3, "disagree": 0}, "mean_difference": 0.09, "mean_absolute_difference_as_percent_of_the_mean_size": 16.4, "mean_absolute_difference_in_changes_between_members_as_percent_of_their_mean_size": 32.8}, "RPBE against r²SCAN+rVV10": {"on_each_member's_sign": {"agree": 3, "disagree": 0}, "on_each_pair's_order": {"agree": 3, "disagree": 0}, "mean_difference": -0.0633, "mean_absolute_difference_as_percent_of_the_mean_size": 21.2, "mean_absolute_difference_in_changes_between_members_as_percent_of_their_mean_size": 35.9}, "CCSD(T) on a cluster against r²SCAN+rVV10": {"on_each_member's_sign": {"agree": 2, "disagree": 0}, "on_each_pair's_order": {"agree": 1, "disagree": 0}, "mean_difference": 0.09, "mean_absolute_difference_as_percent_of_the_mean_size": 22.8, "mean_absolute_difference_in_changes_between_members_as_percent_of_their_mean_size": 5.7}, "ωB97M-V on a cluster against r²SCAN+rVV10": {"on_each_member's_sign": {"agree": 2, "disagree": 0}, "on_each_pair's_order": {"agree": 1, "disagree": 0}, "mean_difference": 0.085, "mean_absolute_difference_as_percent_of_the_mean_size": 21.5, "mean_absolute_difference_in_changes_between_members_as_percent_of_their_mean_size": 2.9}}}, {"quantity": "the saddle's energy from the gas, in eV", "methods_and_checks": ["Plane-wave PAW DFT on slabs in VASP 6.6.1, with no zero-point terms. A learned potential proposed the structures, r²SCAN+rVV10 converged them, and any other method is a single point on those. This sort of step missed our check against measurements. Against 3 measured activation energies for an H atom to take hydrogen from silicon or diamond, with zero-point terms added and the lowest of our mechanisms for each, r²SCAN+rVV10 was off by 0.15 eV on average (131% of their mean size), and too low in each. Most of that error is diamond's, as silicon has almost no barrier. These checks, and any counts of repeated searches, are from calculations in our DFT code, another code. On our DFT code's structures for 81 cases, VASP's barriers and energies differed from that code's by a mean 0.016 eV in r²SCAN+rVV10 (1.4% of their mean size), by 0.009 eV or less in HSE06-D3(BJ) and RPBE (under 1%), and by 0.031 eV in rev-vdW-DF2 (3%). In the 38 quickest of 64 cases that were repeated whole, r²SCAN+rVV10's values differed by a median 0.013 eV (1%). But three of those searches ended with another path or site, and had values up to fourfold, or 1.5 eV, apart. RPBE has no dispersion term, so can put a state that dispersion binds, as it does a large adsorbed molecule, far too high. The methods' agreement is therefore also counted without it. A value “on a cluster” is a hybrid's on the slab, corrected to the named method on a cluster that is cut from it, and so isn't independent of that hybrid's."], "members": [{"member": "Cl(g) + H* → HCl(g)", "note": "The path rises with no saddle."}, {"member": "NH₂(g) + H* → NH₃(g)", "r²SCAN+rVV10": -0.08, "CCSD(T) on a cluster": 0.18, "HSE06-D3(BJ)": -0.01, "rev-vdW-DF2": -0.24, "RPBE": 0.1, "ωB97M-V on a cluster": 0.16}, {"member": "SiH₃(g) + H* → SiH₄(g)", "r²SCAN+rVV10": 0.36, "CCSD(T) on a cluster": 0.45, "HSE06-D3(BJ)": 0.31, "rev-vdW-DF2": 0.29, "RPBE": 0.65, "ωB97M-V on a cluster": 0.44}], "agreement": {"margin": 0.03, "all methods but CCSD(T) on a cluster and RPBE and ωB97M-V on a cluster": {"on_each_member's_sign": {"agree": 1, "disagree": 0, "too_close_to_tell": 1}, "on_each_pair's_order": {"agree": 1, "disagree": 0}}, "all methods": {"on_each_member's_sign": {"agree": 1, "disagree": 1}, "on_each_pair's_order": {"agree": 1, "disagree": 0}}, "HSE06-D3(BJ) against r²SCAN+rVV10": {"on_each_member's_sign": {"agree": 1, "disagree": 0, "too_close_to_tell": 1}, "on_each_pair's_order": {"agree": 1, "disagree": 0}, "mean_difference": 0.01, "mean_absolute_difference_as_percent_of_the_mean_size": 27.3, "mean_absolute_difference_in_changes_between_members_as_percent_of_their_mean_size": 27.3}, "rev-vdW-DF2 against r²SCAN+rVV10": {"on_each_member's_sign": {"agree": 2, "disagree": 0}, "on_each_pair's_order": {"agree": 1, "disagree": 0}, "mean_difference": -0.115, "mean_absolute_difference_as_percent_of_the_mean_size": 52.3, "mean_absolute_difference_in_changes_between_members_as_percent_of_their_mean_size": 20.5}, "CCSD(T) on a cluster against r²SCAN+rVV10": {"on_each_member's_sign": {"agree": 1, "disagree": 1}, "on_each_pair's_order": {"agree": 1, "disagree": 0}, "mean_difference": 0.175, "mean_absolute_difference_as_percent_of_the_mean_size": 79.5, "mean_absolute_difference_in_changes_between_members_as_percent_of_their_mean_size": 38.6}, "RPBE against r²SCAN+rVV10": {"on_each_member's_sign": {"agree": 1, "disagree": 1}, "on_each_pair's_order": {"agree": 1, "disagree": 0}, "mean_difference": 0.235, "mean_absolute_difference_as_percent_of_the_mean_size": 106.8, "mean_absolute_difference_in_changes_between_members_as_percent_of_their_mean_size": 25.0}, "ωB97M-V on a cluster against r²SCAN+rVV10": {"on_each_member's_sign": {"agree": 1, "disagree": 1}, "on_each_pair's_order": {"agree": 1, "disagree": 0}, "mean_difference": 0.16, "mean_absolute_difference_as_percent_of_the_mean_size": 72.7, "mean_absolute_difference_in_changes_between_members_as_percent_of_their_mean_size": 36.4}}}, {"quantity": "the adsorption energy, in eV", "methods_and_checks": ["Plane-wave PAW DFT on slabs in VASP 6.6.1, with no zero-point terms. A learned potential proposed the structures, r²SCAN+rVV10 converged them, and any other method is a single point on those. This sort of step missed our check against measurements. Against 3 measured activation energies for an H atom to take hydrogen from silicon or diamond, with zero-point terms added and the lowest of our mechanisms for each, r²SCAN+rVV10 was off by 0.15 eV on average (131% of their mean size), and too low in each. Most of that error is diamond's, as silicon has almost no barrier. These checks, and any counts of repeated searches, are from calculations in our DFT code, another code. On our DFT code's structures for 81 cases, VASP's barriers and energies differed from that code's by a mean 0.016 eV in r²SCAN+rVV10 (1.4% of their mean size), by 0.009 eV or less in HSE06-D3(BJ) and RPBE (under 1%), and by 0.031 eV in rev-vdW-DF2 (3%). In the 38 quickest of 64 cases that were repeated whole, r²SCAN+rVV10's values differed by a median 0.013 eV (1%). But three of those searches ended with another path or site, and had values up to fourfold, or 1.5 eV, apart. RPBE has no dispersion term, so can put a state that dispersion binds, as it does a large adsorbed molecule, far too high. The methods' agreement is therefore also counted without it. A value “on a cluster” is a hybrid's on the slab, corrected to the named method on a cluster that is cut from it, and so isn't independent of that hybrid's."], "members": [{"member": "Cl(g) + H* → HCl(g)", "note": "Its own record lists a doubt. In its adsorbed state the surface is already a radical, so the gas has begun to react.", "r²SCAN+rVV10": -1.05, "HSE06-D3(BJ)": -0.69, "rev-vdW-DF2": -1.27, "RPBE": -0.97}, {"member": "NH₂(g) + H* → NH₃(g)", "r²SCAN+rVV10": -0.16, "CCSD(T) on a cluster": -0.13, "HSE06-D3(BJ)": -0.16, "rev-vdW-DF2": -0.19, "RPBE": 0.03, "ωB97M-V on a cluster": -0.14}, {"member": "SiH₃(g) + H* → SiH₄(g)", "r²SCAN+rVV10": -0.17, "CCSD(T) on a cluster": -0.22, "HSE06-D3(BJ)": -0.26, "rev-vdW-DF2": -0.2, "RPBE": 0.05, "ωB97M-V on a cluster": -0.22}], "agreement": {"margin": 0.03, "all methods but RPBE and CCSD(T) on a cluster and ωB97M-V on a cluster": {"on_each_member's_sign": {"agree": 3, "disagree": 0}, "on_each_pair's_order": {"agree": 2, "disagree": 0, "too_close_to_tell": 1}}, "all methods": {"on_each_member's_sign": {"agree": 1, "disagree": 1, "too_close_to_tell": 1}, "on_each_pair's_order": {"agree": 2, "disagree": 0, "too_close_to_tell": 1}}, "HSE06-D3(BJ) against r²SCAN+rVV10": {"on_each_member's_sign": {"agree": 3, "disagree": 0}, "on_each_pair's_order": {"agree": 2, "disagree": 0, "too_close_to_tell": 1}, "mean_difference": 0.09, "mean_absolute_difference_as_percent_of_the_mean_size": 32.6, "mean_absolute_difference_in_changes_between_members_as_percent_of_their_mean_size": 50.6}, "rev-vdW-DF2 against r²SCAN+rVV10": {"on_each_member's_sign": {"agree": 3, "disagree": 0}, "on_each_pair's_order": {"agree": 2, "disagree": 0, "too_close_to_tell": 1}, "mean_difference": -0.0933, "mean_absolute_difference_as_percent_of_the_mean_size": 20.3, "mean_absolute_difference_in_changes_between_members_as_percent_of_their_mean_size": 21.3}, "RPBE against r²SCAN+rVV10": {"on_each_member's_sign": {"agree": 1, "disagree": 1, "too_close_to_tell": 1}, "on_each_pair's_order": {"agree": 2, "disagree": 0, "too_close_to_tell": 1}, "mean_difference": 0.163, "mean_absolute_difference_as_percent_of_the_mean_size": 35.5, "mean_absolute_difference_in_changes_between_members_as_percent_of_their_mean_size": 15.7}, "CCSD(T) on a cluster against r²SCAN+rVV10": {"on_each_member's_sign": {"agree": 2, "disagree": 0}, "on_each_pair's_order": {"agree": 0, "disagree": 0, "too_close_to_tell": 1}, "mean_difference": -0.01, "mean_absolute_difference_as_percent_of_the_mean_size": 24.2, "mean_absolute_difference_in_changes_between_members_as_percent_of_their_mean_size": null}, "ωB97M-V on a cluster against r²SCAN+rVV10": {"on_each_member's_sign": {"agree": 2, "disagree": 0}, "on_each_pair's_order": {"agree": 0, "disagree": 0, "too_close_to_tell": 1}, "mean_difference": -0.015, "mean_absolute_difference_as_percent_of_the_mean_size": 21.2, "mean_absolute_difference_in_changes_between_members_as_percent_of_their_mean_size": null}}}, {"quantity": "the reaction energy, in eV", "methods_and_checks": ["Plane-wave PAW DFT on slabs in VASP 6.6.1, with no zero-point terms. A learned potential proposed the structures, r²SCAN+rVV10 converged them, and any other method is a single point on those. This sort of step missed our check against measurements. Against 3 measured activation energies for an H atom to take hydrogen from silicon or diamond, with zero-point terms added and the lowest of our mechanisms for each, r²SCAN+rVV10 was off by 0.15 eV on average (131% of their mean size), and too low in each. Most of that error is diamond's, as silicon has almost no barrier. These checks, and any counts of repeated searches, are from calculations in our DFT code, another code. On our DFT code's structures for 81 cases, VASP's barriers and energies differed from that code's by a mean 0.016 eV in r²SCAN+rVV10 (1.4% of their mean size), by 0.009 eV or less in HSE06-D3(BJ) and RPBE (under 1%), and by 0.031 eV in rev-vdW-DF2 (3%). In the 38 quickest of 64 cases that were repeated whole, r²SCAN+rVV10's values differed by a median 0.013 eV (1%). But three of those searches ended with another path or site, and had values up to fourfold, or 1.5 eV, apart. RPBE has no dispersion term, so can put a state that dispersion binds, as it does a large adsorbed molecule, far too high. The methods' agreement is therefore also counted without it. A value “on a cluster” is a hybrid's on the slab, corrected to the named method on a cluster that is cut from it, and so isn't independent of that hybrid's."], "members": [{"member": "Cl(g) + H* → HCl(g)", "note": "Its own record lists a doubt.", "r²SCAN+rVV10": -0.19, "CCSD(T) on a cluster": 0.02, "HSE06-D3(BJ)": -0.1, "rev-vdW-DF2": -0.19, "RPBE": -0.25, "ωB97M-V on a cluster": -0.03}, {"member": "NH₂(g) + H* → NH₃(g)", "r²SCAN+rVV10": -0.41, "CCSD(T) on a cluster": -0.33, "HSE06-D3(BJ)": -0.39, "rev-vdW-DF2": -0.5, "RPBE": -0.51, "ωB97M-V on a cluster": -0.36}, {"member": "SiH₃(g) + H* → SiH₄(g)", "r²SCAN+rVV10": 0.39, "CCSD(T) on a cluster": 0.43, "HSE06-D3(BJ)": 0.47, "rev-vdW-DF2": 0.41, "RPBE": 0.36, "ωB97M-V on a cluster": 0.41}], "agreement": {"margin": 0.03, "all methods but CCSD(T) on a cluster and RPBE and ωB97M-V on a cluster": {"on_each_member's_sign": {"agree": 3, "disagree": 0}, "on_each_pair's_order": {"agree": 3, "disagree": 0}}, "all methods": {"on_each_member's_sign": {"agree": 2, "disagree": 0, "too_close_to_tell": 1}, "on_each_pair's_order": {"agree": 3, "disagree": 0}}, "HSE06-D3(BJ) against r²SCAN+rVV10": {"on_each_member's_sign": {"agree": 3, "disagree": 0}, "on_each_pair's_order": {"agree": 3, "disagree": 0}, "mean_difference": 0.0633, "mean_absolute_difference_as_percent_of_the_mean_size": 19.2, "mean_absolute_difference_in_changes_between_members_as_percent_of_their_mean_size": 8.8}, "rev-vdW-DF2 against r²SCAN+rVV10": {"on_each_member's_sign": {"agree": 3, "disagree": 0}, "on_each_pair's_order": {"agree": 3, "disagree": 0}, "mean_difference": -0.0233, "mean_absolute_difference_as_percent_of_the_mean_size": 11.1, "mean_absolute_difference_in_changes_between_members_as_percent_of_their_mean_size": 13.7}, "CCSD(T) on a cluster against r²SCAN+rVV10": {"on_each_member's_sign": {"agree": 2, "disagree": 0, "too_close_to_tell": 1}, "on_each_pair's_order": {"agree": 3, "disagree": 0}, "mean_difference": 0.11, "mean_absolute_difference_as_percent_of_the_mean_size": 33.3, "mean_absolute_difference_in_changes_between_members_as_percent_of_their_mean_size": 21.2}, "RPBE against r²SCAN+rVV10": {"on_each_member's_sign": {"agree": 3, "disagree": 0}, "on_each_pair's_order": {"agree": 3, "disagree": 0}, "mean_difference": -0.0633, "mean_absolute_difference_as_percent_of_the_mean_size": 19.2, "mean_absolute_difference_in_changes_between_members_as_percent_of_their_mean_size": 8.8}, "ωB97M-V on a cluster against r²SCAN+rVV10": {"on_each_member's_sign": {"agree": 2, "disagree": 0, "too_close_to_tell": 1}, "on_each_pair's_order": {"agree": 3, "disagree": 0}, "mean_difference": 0.0767, "mean_absolute_difference_as_percent_of_the_mean_size": 23.2, "mean_absolute_difference_in_changes_between_members_as_percent_of_their_mean_size": 17.5}}}]}